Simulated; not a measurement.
{"formula": "KPb2(CO3)2F", "space_group": "P6_3/mmc", "property": "refractive index and optical absorption", "method": {"name": "r²SCAN+rVV10 by independent particles, moved to HSE06's gap, without excitons, local fields, phonons or spin–orbit coupling", "program": "dft", "known_error": "In our tests on 54 crystals with direct gaps over 1.2 eV, it missed the refractive index measured below the gap by 3% on average, while Abbe numbers were about a quarter too high, and absorption near the edge was often only half the measured."}, "notes": ["Local fields would lower the index and the absorption most for light polarised perpendicular to its layers. In our tests on four layered semiconductors, that index less the one within the layers was 0.2 to 0.6 too high, so a large birefringence may be half the real one, and a small one many times too small or of the wrong sign. If p, d or f levels of Pb form a band edge, spin–orbit coupling mixes them, which can brighten a weak or forbidden transition, though not one that parity forbids, and can shrink the spread between polarisations.", "The onsets share the error of HSE06's gap. In our tests on ten halides of Tl or Pb, HSE06 without spin–orbit coupling missed the measured gap by 0.3 eV on average, either way.", "In our tests on five halides of Tl or Pb, HSE06's gap with the coupling was 0.4 to 1.0 eV narrower than the measured one.", "The remaining notes are on the crystal's structure and ground state.", "The gap in r²SCAN+rVV10 is typically 20 to 30% too narrow, by our tests.", "With spin–orbit coupling a gap in r²SCAN+rVV10 is usually too narrow, so it needn't be nearer the real one than the gap without."], "caution": "Some of these results are doubtful; see the notes after them.", "structure": {"cell": {"a": 5.272, "c": 13.755}, "sites": [["K", "2c", "1/3", "2/3", 0.25], ["Pb", "4f", "1/3", "2/3", 0.5803], ["C", "4e", 0, 0, 0.1057], ["O", "12k", 0.141, 0.282, 0.1052], ["F", "2d", "1/3", "2/3", 0.75]], "relaxed_in": "r²SCAN+rVV10", "starting_structure": "a measured one from the Crystallography Open Database"}, "values": {"refractive_index_at_long_wavelengths": 1.89, "electronic_permittivity": 3.56, "refractive_index_at_589_nm": 1.93, "refractive_index_at_589_nm_by_polarisation": {"across c": 2.0, "along c": 1.78}, "birefringence_at_long_wavelengths": 0.204, "birefringence_at_589_nm": 0.221, "abbe_number": 32, "onset_of_direct_absorption_at_1_per_μm_eV": 5.38, "onset_above_band_gap_eV": 0.91, "onset_of_direct_absorption_at_10_per_μm_eV": 5.57, "direct_absorption_at_589_nm_per_μm": 0, "efficiency_of_an_ideal_solar_cell_0.5_μm_thick_by_direct_absorption_percent": 0.0}, "ground_state": {"method": "r²SCAN+rVV10", "program": "dft", "energy_above_hull_meV_per_atom": 0, "magnetic_order": "none"}, "notes_on_the_results": {"notes": ["Every transition is moved up by 1.09 eV, which makes the least direct gap 4.90 eV, as in HSE06. The band gap in HSE06 is 4.47 eV, and without phonons nothing is absorbed between the two.", "The transition across r²SCAN+rVV10's least direct gap, at Γ, is forbidden or nearly so: its Kane energy 2|p|²/m is under 0.01 eV. The first transition at that point whose mean Kane energy is 1 eV or more lies 1.48 eV higher.", "Direct absorption that is under 1 per μm, but can still matter in a thick piece, begins at the least direct gap of 4.90 eV.", "Some polarisation reaches 1 per μm at 5.34 eV, and at 5.53 eV all of them do, a spread of 0.19 eV. By axis, it is first reached at 5.53 eV across c and 5.34 eV along c.", "Up to 12 eV, the mean ε₂, smoothed, has peaks of 4.5 at 5.9 eV, 3.9 at 7.0 eV, 4.8 at 8.1 eV and 6.6 at 9.3 eV.", "Spin–orbit coupling, which is left out, narrows the least direct gap by 0.37 eV, and may move the onsets by as much."]}, "run_times": {"this_property": ["HSE06 single point with band energies (24 atoms, 32 k-points, bands at 3 k-points): 30 s on 16 vCPUs (AMD EPYC).", "r²SCAN+rVV10 single point with independent-particle optics, 2 runs (24 atoms, 54 k-points): 21 s (1 k-point for the optics, 42 empty bands) and 6.4 min (72 empty bands) on 4 vCPUs (AMD EPYC).", "Together these used 35 vCPU-minutes."]}}